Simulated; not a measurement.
{"material": "amorphous Al₇₇Ti₁₄Hf₉ oxide", "family": "optical oxide films and glasses", "design": {"base": "Al", "second": "Hf", "second_percent": 9, "third": "Ti", "third_percent": 14, "fourth": null, "fourth_percent": 0}, "nominal_atomic_percent": {"Al": 29.45, "Hf": 3.44, "O": 61.76, "Ti": 5.35}, "method": "The learned potential PET-MAD-S 1.6 cooled 6 melts of about 102 atoms (starting temperature 3100 to 3700 K) at 69 to 82 K/ps, with its pressure corrected to DFT's, to 45% of their starting temperature, and then to 300 K in a few ps. r²SCAN+rVV10 then relaxed each glass's atoms and volume at 0 K. Springs kept the hot anions from pairing. So fast a quench leaves more disorder than a real glass has, and the composition may really crystallise or unmix. VASP then calculated the cells in r²SCAN+rVV10 at one k-point, without spin. A learned potential proposes how the ions follow a strain or a field, and directions in which it slides are pinned. That can leave one cell's modulus a fifth too high. The moduli are Voigt's averages, an upper bound. Neighbours are counted within 1.32 times the cation's usual distance to its three nearest anions, and their means are over the cations. The mean bond length averages each kind of bond's median. The formation energy is from the elements' crystals and molecules, with no correction. The electrons' responses are plain r²SCAN's. The spectrum is of independent electrons on a finer mesh, with the empty bands raised by HSE06's shift. Tauc's line is fitted where α is 30,000 to 200,000 per cm, and no gap is given where it ends well below the cells' lowest transitions. The index is at 633 nm, from ε∞ in a finite field, with that spectrum's dispersion.", "check_against_measurements": {"summary": "Against measurements on dense films and bulk glasses of oxides and oxynitrides, this method's mean error, and its root-mean-square error in a change, were: density 1% low and 5% (45 cases); Young's modulus 18% low and 21% (29 cases); index 1% high and 3% (34 cases); dielectric constant κ 3% low and 37% (76 cases); Tauc gap 13% low and 23% (31 cases, and 1 with no value). Over amorphous materials of all sorts, they were 1% high and 2% for 50 bond lengths, and 1% high and 13% for 53 coordination numbers. No formation energy or thermal conductivity was compared.", "properties": {"density": {"bar": "met", "least_change_taken_as_resolved": "12%"}, "Young's modulus": {"bar": "missed, with an error in a change of 21% (23% among films), against a bar of 11% and 64% for predicting no change", "least_change_taken_as_resolved": "26%"}, "refractive index": {"bar": "missed, with an error in a change of 4.1% among films, against a bar of 3.5% and 19% for predicting no change", "least_change_taken_as_resolved": "7%"}, "dielectric constant κ": {"bar": "missed, with an error in a change of 37% (45% among films), against a bar of 15% and 90% for predicting no change", "least_change_taken_as_resolved": "57%"}, "Tauc gap": {"bar": "missed, with an error in a change of 23%, against a bar of 9% and 39% for predicting no change", "least_change_taken_as_resolved": "26%"}, "mean bond length": {"bar": "missed, with an error in a change of 2.7% among films, against a bar of 2% and 22% for predicting no change", "least_change_taken_as_resolved": "4%"}, "mean coordination number": {"bar": "missed, with an error in a change of 13% (15% among films), against a bar of 10% and 69% for predicting no change", "least_change_taken_as_resolved": "17%"}}}, "density_g_per_cm3": {"mean": 4.085, "standard_error": 0.058, "cells": 6}, "youngs_modulus_gpa": {"mean": 163.848, "standard_error": 5.578, "cells": 6}, "refractive_index": {"mean": 1.846, "standard_error": 0.015, "cells": 4}, "static_dielectric_constant": {"mean": 11.613, "standard_error": 0.86, "cells": 4}, "tauc_gap_ev": {"mean": 4.415, "standard_error": 0.059, "cells": 4}, "mean_coordination": {"mean": 4.949, "standard_error": 0.04, "cells": 6}, "mean_bond_length_angstrom": {"mean": 1.868, "standard_error": 0.002, "cells": 6}, "formation_energy_ev_per_atom": {"mean": -3.288, "standard_error": 0.008, "cells": 6}, "neighbours": {"Al": {"O": {"number": 4.678, "median_distance_angstrom": 1.814}}, "Hf": {"O": {"number": 6.524, "median_distance_angstrom": 2.118}}, "O": {"Al": {"number": 2.228, "median_distance_angstrom": 1.814}, "Hf": {"number": 0.362, "median_distance_angstrom": 2.118}, "Ti": {"number": 0.474, "median_distance_angstrom": 1.932}}, "Ti": {"O": {"number": 5.424, "median_distance_angstrom": 1.932}}}, "spectrum": {"note": "Near and below the gap it includes the defect states that so fast a quench leaves.", "photon_energy_ev": [3.4, 3.9, 4.4, 4.9, 5.4, 5.9, 6.4, 6.9, 7.4], "epsilon_2": [0.0, 0.012, 0.023, 0.203, 0.695, 1.31, 1.46, 1.477, 1.75]}, "notes_on_the_results": {"remarks": ["HSE06's highest filled and lowest empty levels at Γ, which may be a defect's, lie 4.39, 3.87, 4.77, 4.19 eV apart in the cells. It puts the six levels on each side of the gap 1.32 eV further apart, on average, than r²SCAN does.", "Tauc's line is fitted to the cells' mean r²SCAN spectrum of independent electrons, raised by that much, where α is 30,000 to 200,000 cm⁻¹. α first reaches 10,000 cm⁻¹ at 4.70 eV and 100,000 cm⁻¹ at 5.50 eV.", "The cells' own indices are 1.862, 1.875, 1.806, 1.841, and those cells' mean density is 4.081 g/cm³."]}, "run_times": ["melt and quench on the learned potential PET-MAD-S 1.6, 6 runs (102 atoms): 3,788 to 5,838 s each on 4 vCPUs (AMD EPYC, Intel Xeon).", "r²SCAN+rVV10 relaxation in VASP, 6 runs (102 atoms): 234 to 709 s each on 16 vCPUs (AMD EPYC, Intel Xeon).", "r²SCAN response to a field in VASP, 4 runs (102 atoms): 608 to 1,109 s each on 16 vCPUs (AMD EPYC, Intel Xeon).", "r²SCAN+rVV10 force constants in VASP, 4 runs (102 atoms): 480 to 879 s each on 16 vCPUs (AMD EPYC, Intel Xeon).", "r²SCAN+rVV10 elastic constants in VASP, 6 runs (102 atoms): 699 to 1,951 s each on 16 vCPUs (AMD EPYC, Intel Xeon).", "HSE06 levels in VASP, 4 runs (102 atoms): 92 to 131 s each on 16 vCPUs (Intel Xeon).", "r²SCAN optical spectrum in VASP, 4 runs (102 atoms): 358 to 566 s each on 16 vCPUs (AMD EPYC, Intel Xeon)."]}